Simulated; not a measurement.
{"formula": "La2MgPd2", "space_group": "P4/mbm", "property": "relaxed structure and formation energy", "method": {"name": "r²SCAN", "program": "dft", "known_error": "On alloys and other crystals with few anions or none in our tests, it missed measured formation enthalpies by 0.05 eV per atom and volumes by 1.5% on average. Its competing phases and elements may have used any of our builds. Put on one zero, their energies agreed within 0.13 meV per atom in nine of ten, but about one magnetic run in fifty ended in another state."}, "notes": ["A learned potential took the relaxation's first steps, and DFT finished it. No distortion of lower symmetry was looked for, except any that an order of spins or orbitals brings, so the crystal may be unstable against one.", "The hull is built from a list of measured and predicted phases of these elements, in the same method. Most of those were relaxed by a learned potential and then loosely by DFT, which in a few left the potential's cell as it was.", "In our tests the cohesive energies of 22 transition metals missed by 0.4 eV per atom on average, and a compound carries its elements' errors in proportion.", "The states at the Fermi level are averaged over about 0.1 eV.", "The formation energy is relative to double hcp La, hcp Mg and fcc Pd (ferromagnetic in r²SCAN, unlike the real metal; the moments lower that metal by about 10 meV per Pd atom).", "Our list of phases has no other structure of this formula, so none was compared."], "structure": {"cell": {"a": 7.88, "c": 4.035}, "sites": [["La", "4g", 0.172, 0.672, 0], ["Mg", "2b", 0, 0, 0.5], ["Pd", "4h", 0.3692, 0.8692, 0.5]], "relaxed_in": "r²SCAN", "before_relaxation": {"source": "a calculated one from the Open Quantum Materials Database", "space_group": "P4/mbm", "cell": {"a": 7.82, "c": 4.082}, "sites": [["La", "4g", 0.1706, 0.6706, 0], ["Mg", "2b", 0, 0, 0.5], ["Pd", "4h", 0.3678, 0.8678, 0.5]]}}, "values": {"formation_energy_eV_per_atom": -0.737, "energy_above_hull_meV_per_atom": 0, "cohesive_energy_eV_per_atom": 4.29, "band_gap_eV": 0.0, "states_at_fermi_level_per_eV_per_atom": 0.66, "unenhanced_sommerfeld_coefficient_mJ_per_K2_per_mol_of_atoms": 1.54, "density_g_per_cm3": 6.83, "volume_Å3_per_atom": 25.05, "magnetic_order": "none", "dimensions_of_bonding": 3, "is_polar": false, "nearest_neighbours_Å": {"Pd–Pd": 2.92, "La–Pd": 2.98, "Mg–Pd": 3.09}, "neighbours": {"La": "6 Pd (2 at 2.98 and 4 at 3.14 Å), 4 Mg at 3.55 Å and 1 La at 3.83 Å", "Mg": "4 Pd at 3.09 Å and 8 La at 3.55 Å", "Pd": "1 Pd at 2.92 Å, 6 La (2 at 2.98 and 4 at 3.14 Å) and 2 Mg at 3.09 Å"}, "lowest_mixture_of_other_formulas": [{"formula": "LaMgPd", "space_group": "P-62m", "share_of_atoms": 0.6, "formation_energy_eV_per_atom": -0.659, "structure_is_from": "the Materials Project"}, {"formula": "LaPd", "space_group": "Cmcm", "share_of_atoms": 0.4, "formation_energy_eV_per_atom": -0.844, "structure_is_from": "the Materials Project"}], "energy_above_that_mixture_meV_per_atom": -4}, "notes_on_the_results": {"notes": ["The relaxed crystal is itself among the listed phases, one built by analogy with a form of Pr₂MgPd₂.", "No lower state came from starting with parallel or opposed spins. The first, coarse run had moments, which died in the relaxation."]}, "run_times": {"relaxation_and_ground_state": ["The learned potential PET-MAD, first guess at the structure, which DFT may not use (10 atoms): 16 s on 4 vCPUs (AMD EPYC).", "r²SCAN single point, 9 runs (10 atoms): from 13 s (160 k-points, light settings) to 43 s (160 k-points, spin-polarised, light settings) on 4 vCPUs (AMD EPYC), summing to 3.4 min.", "r²SCAN single point, 3 runs (20 atoms, 96 k-points, spin-polarised, light settings): 16 to 24 s each on 16 vCPUs (AMD EPYC), summing to 57 s.", "r²SCAN relaxation, 2 runs (10 atoms, 160 k-points, spin-polarised, 4 steps): 15 to 18 s each on 16 vCPUs (AMD EPYC).", "r²SCAN single point with band energies (10 atoms, 180 k-points, bands at 109 k-points): 10 s on 16 vCPUs (AMD EPYC).", "Together these used 41 vCPU-minutes."]}}